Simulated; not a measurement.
{"formula": "NaLuS2", "space_group": "R-3m", "property": "relaxed structure and ground state", "method": {"name": "r²SCAN+rVV10", "program": "dft", "in_general": "The crystal is relaxed with density functional theory in a plane-wave PAW code, using r²SCAN+rVV10, with spin. That is r²SCAN, a meta-GGA functional, with the nonlocal rVV10 term for dispersion forces. DFT starts from a learned potential's guess (PET-MAD or PET-OMat) where that lies near the starting structure, and from the starting structure too where the guess goes far. A few collinear magnetic orders are tried wherever a moment survives, and the relaxation keeps the starting symmetry unless such an order lowers it. All this is at 0 K, for perfectly ordered crystals, without zero-point energy, spin–orbit coupling or a Hubbard U."}, "structure": {"cell": {"a": 3.87, "c": 19.677}, "sites": [["Na", "3a", 0, 0, 0], ["Lu", "3b", 0, 0, 0.5], ["S", "6c", 0, 0, 0.242]], "relaxed_in": "r²SCAN+rVV10", "starting_structure": "a measured one from the Crystallography Open Database", "before_relaxation": {"space_group": "R-3m", "cell": {"a": 3.891, "c": 19.85}, "sites": [["Na", "3a", 0, 0, 0], ["Lu", "3b", 0, 0, 0.5], ["S", "6c", 0, 0, 0.2415]]}}, "values": {"volume_Å3_per_atom": 21.26, "density_g_per_cm3": 5.12, "formation_energy_eV_per_atom": -2.119, "cohesive_energy_eV_per_atom": 5.09, "band_gap_eV": 2.6, "least_direct_gap_eV": 3.61, "magnetic_order": "none"}, "measured": ["Measured at 300 K: a = 3.891 Å and c = 19.850 Å (Fábry et al., Acta Crystallographica C, 2014; COD 2019541). The relaxed volume is 1.9% smaller. In the measured cell, the relaxed fractional coordinates put every atom within 0.01 Å of its measured place."], "notes_on_the_results": {"notes": ["Relaxed NaLuS₂: space group R-3m, 4 atoms in the primitive cell, 21.26 Å³ per atom, 5.12 g/cm³", "Neighbours: Na has 6 S at 2.87 Å [NaS₆ octahedron, angles 85 to 95°]. Lu has 6 S at 2.68 Å [LuS₆ octahedron]. S has 3 Lu at 2.68 Å and 3 Na at 2.87 Å. The shortest Na–Na distance is 3.87 Å, Lu–Lu 3.87 Å and Na–Lu 3.97 Å.", "Formation energy: −2.119 eV per atom, from bcc Na (space group Im-3m), hcp Lu (space group P6_3/mmc, ferromagnetic in r²SCAN+rVV10, unlike the real metal; the moments lower it by about 25 meV per atom) and orthorhombic S₈ (space group Fddd).", "Magnetism: no moments survive from a start with parallel spins.", "Band gap (r²SCAN+rVV10): 2.60 eV, indirect, from Γ to the zone-boundary point k = (0, 0.5, 1). The least direct gap is 3.61 eV, at the zone-boundary point k = (0, 0.5, 1). Here k is in the reciprocal axes of the conventional cell."]}, "run_times": {"this_calculation": ["r²SCAN+rVV10 single point, 2 runs (4 atoms): 4 s (108 k-points, spin-polarised) and 4 s (500 k-points) on 4 vCPUs (AMD EPYC).", "r²SCAN+rVV10 relaxation (4 atoms, 108 k-points, 5 steps): 4 s on 4 vCPUs (AMD EPYC).", "r²SCAN+rVV10 single point with band energies, 2 runs (4 atoms, 108 k-points): 3 s (bands at 8 k-points) and 4 s (bands at 88 k-points) on 4 vCPUs (AMD EPYC).", "Together these used 76 vCPU-seconds."]}}